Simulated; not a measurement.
{"title": "Diffusion of Al through ordered TiTaN₂, by N vacancies", "series": ["Al in conducting nitrides, on a non-metal's site", "Guests in ordered TiTaN₂, on the N site"], "method": "Plane-wave PAW DFT in our DFT code, in a neutral periodic cell of the ideal crystal, of fixed size, at 0 K, with no zero-point energy or spin–orbit coupling. The learned potential PET-OMat-S 1.0 proposed starting structures, and gives none of the values. r²SCAN relaxed them with quicker settings: a 2×2×2 k-mesh, a smearing of 0.2 eV, coarser grids, larger cores for a host's late metals, and plane waves that fade out around 390 eV. r²SCAN's energies are single points at those structures, on a 6×6×6 mesh (interpolated from a coarser one) with that cutoff at 510 eV and a search for lower electronic and magnetic states, and are extrapolated from a smearing of 0.1 eV to none. PBEsol, RPBE and optB86b-vdW gave single points on the coarse mesh, with spin only where r²SCAN has moments and with those structures stretched to each one's own lattice, and take r²SCAN's correction for the mesh. HSE06 did likewise at r²SCAN's lattice, for r²SCAN's lowest form and highest saddle alone, though a hybrid on so coarse a mesh is unreliable in a conductor. Tantalum has 13 valence electrons.", "search": "The potential found 21 forms and tried 82 paths between them. r²SCAN then made 22 relaxations, screened the saddles that could matter by single points, and made 11 climbing-image elastic bands, from bent starts. No saddle's vibrations were calculated. The search allows one vacancy, within 5.5 Å of the guest, and at most one host atom on a wrong site, so it leaves out clusters of vacancies. This is diffusion through the perfect lattice, while in a real film grain boundaries are often much faster.", "definitions": "The migration barrier is the highest saddle of the lowest path found on which the guest can travel without end, over the defect's lowest form. The pair has to travel as a whole, so the vacancy must also get round the guest, or leave it and come back. A binding energy is positive where the two attract. The activation energies are the highest saddle over the lone guest on its site, with and without the cost of making the vacancy, and hold at low temperature while few guests are paired. But where a vacancy costs less than the binding energy, most guests on these sites are paired in equilibrium, so the one with equilibrium vacancies counts from the pair, and equals the migration barrier. Clusters aren't allowed for. A guest that prefers another sort of site has to pay that difference too. A removed host atom joins its own pure element (hexagonal close-packed Ti; body-centred cubic Ta; N₂ gas), so energies for different sites aren't for one equilibrium. A relaxation volume is by how much the defect would swell the crystal at a fixed shape (which the bulk modulus also assumes), and directions are on the conventional cell's three axes.", "known_errors": "Against measurements, the main method's activation energies with equilibrium vacancies, taken at a pure element's chemical potential or midway between the two and not at these records' narrower limits, were 51% off on average (2.25 eV, and at worst 101% too high, for Mo in MoSi₂) for 10 cases in TiC, ZrC, NbC, NiAl, MoSi₂, TiSi₂, CoSi₂ and TiN, and 9 were too high. That misses our mark for the values. The other functionals erred alike. The cell's size and the search's limits explain a part. The rest, which wasn't tested, is probably that real samples are off stoichiometry, and diffuse by clusters of defects or along boundaries. So diffusion in a real film may be many decades faster. The barrier wasn't checked apart from the other terms. In tests, a final mesh 1.6 times as dense moved 9 barriers by 0.01 eV on average (0.4% of their size, and 0.03 eV at most), and 21 vacancies' formation energies by 0.03 eV on average (1.4% of their size, and 0.13 eV at most). Cells of twice the size moved 14 barriers by 0.09 eV on average (3.0% of their size, and 0.39 eV at most), and 12 vacancies' formation energies by 0.07 eV on average (2.3% of their size, and 0.29 eV at most). VASP in our DFT code's place moved 7 barriers by 0.01 eV on average (0.3% of their size, and 0.02 eV at most), and 4 vacancies' formation energies by 0.01 eV on average (0.3% of their size, and 0.02 eV at most). The search can miss a lower path or form. Of 53 routes that a test searched again, twice as hard and with other potentials, 4 ended with a saddle or a resting form over 0.1 eV lower, and 2 with one that much higher, by up to 23% of the barrier. Binding energies are less sure in proportion. The denser mesh moved 7 of them by 0.03 eV on average (9% of their size, and 0.06 eV at most), and the larger cells moved 10 by 0.04 eV (10%, and 0.14 eV at most).", "host": {"name": "ordered TiTaN₂", "structure": "rock salt with its two metals in the γ-LiFeO₂ order, as a model of the random alloy", "space_group": "I4_1/amd (141)", "r²SCAN lattice constants, Å": [4.319, 4.319, 8.647], "r²SCAN bulk modulus, GPa": 322, "supercell": "128 sites, at least 12.22 Å from their images", "formation energy, eV per atom": {"r²SCAN": -1.5, "PBEsol": -1.53, "RPBE": -1.12, "optB86b-vdW": -1.53}, "r²SCAN mean Bader charges, e": {"Ti": 1.74, "Ta": 2.06, "N": -1.9}}, "values": {"migration barrier, eV": {"r²SCAN": 1.6, "PBEsol": 1.92, "RPBE": 1.62, "optB86b-vdW": 1.84, "HSE06": 1.38}, "vacancy's formation energy, eV": {"against pure N": {"r²SCAN": 1.84, "PBEsol": 2.62, "RPBE": 1.51, "optB86b-vdW": 2.46}}, "activation energy with equilibrium vacancies, eV": {"against pure N": {"r²SCAN": 3.02, "PBEsol": 3.56, "RPBE": 2.44, "optB86b-vdW": 3.49}}, "binding energy of the lowest pair, eV": {"r²SCAN": 0.43, "PBEsol": 0.98, "RPBE": 0.69, "optB86b-vdW": 0.81}, "activation energy at a fixed concentration of vacancies, eV": {"r²SCAN": 1.18, "PBEsol": 0.94, "RPBE": 0.93, "optB86b-vdW": 1.03}, "r²SCAN binding energy of a pair 5.31 Å apart, partly with the quicker settings, eV": 0.01, "the path's highest hop that moves the guest": {"in which": "the guest moves 1.85 Å", "its top over the lowest pair, eV": {"r²SCAN": 1.09, "PBEsol": 1.0, "RPBE": 1.07, "optB86b-vdW": 1.02}}, "directions": "That barrier is for travel along [0 1 0] or any equivalent. A vacancy that goes further than 5.5 Å from the guest wasn't tried, and might open more directions at that barrier.", "migration barrier in all three dimensions (an upper bound), eV": {"r²SCAN": 1.66, "PBEsol": 1.96, "RPBE": 1.64, "optB86b-vdW": 1.84}, "agreement": "r²SCAN, PBEsol, RPBE and optB86b-vdW put the migration barrier from 1.60 to 1.92 eV, a spread of 20% of r²SCAN's value."}, "rates": {"about": "Each is log₁₀ of a rate in s⁻¹, as ν exp(−E/kT) with that functional's energy. ν is 13 THz, the frequency in a sine-shaped well of the limiting hop's r²SCAN height, length and mass. That leaves out the entropy and the number of equivalent hops, which can add two or more decades, and an error of 0.1 eV is 0.75 decades at 400 °C.", "one pair's passages over the highest saddle": {"100 °C": {"r²SCAN": -8.5, "PBEsol": -12.8, "RPBE": -8.8, "optB86b-vdW": -11.7}, "400 °C": {"r²SCAN": 1.1, "PBEsol": -1.3, "RPBE": 1.0, "optB86b-vdW": -0.6}, "800 °C": {"r²SCAN": 5.6, "PBEsol": 4.1, "RPBE": 5.5, "optB86b-vdW": 4.5}}}, "the lowest form, in r²SCAN": {"form": "The guest is on a site of N, 0.58 Å from its centre. Empty site: N (2.4 Å from the guest).", "guest's nearest atoms' distances, Å": {"Ti": [2.27, 2.29, 2.55], "Ta": [2.44, 2.44, 2.58, 2.93, 2.93], "N": [2.85, 2.86, 2.89, 2.9]}, "guest's Bader charge, e": 0.32, "guest's Bader volume, Å³": 10.6, "guest's moment, μB": 0.0, "relaxation volume, Å³": 11.7, "atoms around the guest (x y z from it, Å)": "Ti 0.01 0.71 2.16; Ti 0.01 -2.17 -0.75; Ta -2.33 0.45 -0.57; Ta 2.33 0.45 -0.56; Ti 0.01 2.51 -0.45; Ta 0.01 0.38 -2.55; N -2.19 0.45 1.77; N 2.20 0.45 1.78; N -2.18 -1.81 -0.52; N 2.20 -1.81 -0.52; Ta -1.79 -1.66 1.62; Ta 1.80 -1.66 1.62; N 0.00 2.69 1.72; N 0.01 -1.80 -2.72; N -2.15 2.59 -0.43; N 2.17 2.59 -0.43; N -2.12 0.42 -2.70; N 2.14 0.42 -2.70"}, "the highest saddle, in r²SCAN": {"on a hop in which": "an atom of N moves 1.66 Å", "guest's nearest atoms' distances, Å": {"N": [1.9], "Ti": [2.3, 2.37], "Ta": [2.4]}, "guest's Bader charge, e": 0.94, "guest's Bader volume, Å³": 8.6, "guest's moment, μB": 0.0, "relaxation volume, Å³": 16.3, "atoms around the guest (x y z from it, Å)": "N -0.22 -0.78 1.72; Ti 0.76 0.87 1.99; Ti 0.46 -2.11 -0.99; Ta -2.15 0.54 -0.93; Ta 2.44 0.34 -0.67; Ti 0.32 2.46 -0.66; N -1.85 -1.75 -0.80; Ta 0.35 0.40 -2.73; Ta -1.85 -1.85 1.34; N 2.67 0.43 1.55; Ta 2.23 -1.73 1.37; N 0.39 2.76 1.53; N 2.57 -1.81 -0.80; N -1.85 2.61 -0.77; Ta -1.81 2.42 1.42; N 0.32 -1.78 -2.95"}, "path": {"about": "Energies here are r²SCAN's with the quicker settings, over form A, which is the lowest with the final ones. These hops can be repeated without end, and each round advances the guest by 2.16 Å along [0 1 0] on average.", "forms": {"A": {"energy, eV": 0.0, "form": "The guest is on a site of N, 0.58 Å from its centre. Empty site: N (2.4 Å from the guest)."}, "B": {"energy, eV": 1.27, "form": "The guest lies off the sites, 0.99 Å from the nearest. Empty or shared sites: N (1.0 Å from the guest), Ti (1.5 Å from the guest), N (2.2 Å from the guest), N (2.3 Å from the guest). An atom of N lies off the sites, 1.93 Å from the guest. An atom of Ti (2.3 Å from the guest) lies off the sites, 1.94 Å from an atom of N."}, "C": {"energy, eV": 0.17, "form": "The guest is on a site of N, 0.54 Å from its centre. Empty site: N (2.5 Å from the guest)."}}, "hops": [{"from": "A", "to": "B", "in which": "an atom of N moves 1.61 Å", "top, eV": 1.54}, {"from": "B", "to": "C", "in which": "an atom of N moves 1.66 Å", "top, eV": 1.56}, {"from": "C", "to": "B", "in which": "an atom of N moves 1.66 Å", "top, eV": 1.56}, {"from": "B", "to": "A", "in which": "an atom of N moves 1.61 Å", "top, eV": 1.54}, {"from": "A", "to": "A", "in which": "the guest moves 1.85 Å", "top, eV": 1.02}]}, "run_times": ["r²SCAN relaxation of the perfect supercell, in our DFT code (128 atoms): 82 s on 16 vCPUs (AMD EPYC).", "r²SCAN single points at the full cutoff, on the fine mesh with a search for lower electronic states, and on the coarse mesh, in our DFT code, 11 runs (127 to 128 atoms): 608 to 1,932 s each on 32 vCPUs (AMD EPYC, Intel Xeon).", "single points in PBEsol, RPBE, optB86b-vdW, in our DFT code, 4 runs (127 to 128 atoms): 118 to 1,646 s each on 8 vCPUs (AMD EPYC, Intel Xeon).", "relaxations of a reference crystal or molecule in each functional, in our DFT code, 10 runs (1 to 8 atoms): 4 to 110 s each on 8 vCPUs (AMD EPYC).", "a search for forms and paths with the learned potential PET-OMat-S 1.0, which only proposes structures (127 atoms): 1,965 s on 8 vCPUs (AMD EPYC).", "a stretch of the search for the lowest path, which is many r²SCAN relaxations and elastic bands, in our DFT code, 4 runs (127 atoms): 722 to 3,369 s each on 16 vCPUs (AMD EPYC, Intel Xeon).", "single points in HSE06, in our DFT code (127 atoms): 51 s on one H200.", "a search for single sites' forms with the learned potential PET-OMat-S 1.0, which only proposes structures, 2 runs (127 to 128 atoms): 175 to 426 s each on 4 vCPUs (AMD EPYC).", "r²SCAN relaxations of one site, in our DFT code, 2 runs (127 to 128 atoms): 264 to 265 s each on 8 vCPUs (AMD EPYC)."]}